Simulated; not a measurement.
{"formula": "SmRu2", "space_group": "Fd-3m", "property": "magnetic ground state among collinear orders", "method": {"name": "r²SCAN", "program": "our DFT code", "known_error": "On metals with no moment on V to Ni or in an f shell in our tests, it told rightly whether a magnet has a net moment or is an antiferromagnet in 4 of 7, gave moments to 7 of 18 that have no magnetic order, and made weak magnets' moments several times too large. Its competing phases and elements may have used any of our builds. Put on one zero, their energies agreed within 0.13 meV per atom in nine of ten, but about one magnetic run in fifty ended in another state."}, "notes": ["The moments are spins alone, and a site's is that within a sphere whose radius is about 0.4 of its atom's shortest bond.", "A real form can lie above another if it is made at high pressure or temperature. DFT can also misrank two forms, as r²SCAN puts rutile above anatase, and hcp Co above bcc.", "Sm is calculated as trivalent, with its 4f electrons held in the core, so their moment and levels are left out. Its PAW file is pslibrary's, regenerated with an added f projector that was set by agreement with VASP."], "caution": "Some of these results are doubtful; see the notes after them.", "structure": {"origin_choice": 2, "cell": {"a": 7.575}, "sites": [["Sm", "8a", 0.125, 0.125, 0.125], ["Ru", "16d", 0.5, 0.5, 0.5]], "relaxed_in": "r²SCAN", "starting_structure": "a measured one from the Crystallography Open Database"}, "values": {"magnetic_order_without_4f_moments": "ferromagnetic", "kind_of_order_is_decided_in_this_method": false, "net_moment_without_4f_moments_μB_per_formula_unit": 0.32, "magnetisation_without_4f_moments_T": 0.068, "site_moments_without_4f_moments_μB": {"Sm": -0.04, "Ru": 0.2}, "spin_polarisation_at_fermi_level_percent_without_4f_moments": -41, "list_of_orders": [{"order": "parallel spins", "energy_meV_per_magnetic_atom": 0}, {"order": "spins opposed in half of the Ru–Ru pairs at 4.64 Å (0.4 μB on only 3/4 of the Ru)", "energy_meV_per_magnetic_atom": 1.0}, {"order": "no moments", "energy_meV_per_magnetic_atom": 3.5}]}, "ground_state": {"method": "r²SCAN", "program": "our DFT code", "energy_above_hull_meV_per_atom": 23}, "notes_on_the_results": {"notes": ["By their coarse meshes of k-points, the list's energies can be several meV off.", "The polarisation is averaged over about 0.1 eV, and is negative since it favours the minority spin.", "The crystal lies 23 meV per atom above another structure of this formula, one from the Materials Project in space group P6_3/mmc.", "The magnetic order is undecided, since the lowest states are too close to rank with confidence. The values are for one of them. DFT often gives a metal weak moments, outside its 4f shells, that the real one lacks, so this one's may not be real. In the real crystal, ordered 4f spins can induce such weak moments, and set their order.", "This is the lowest state found from seven collinear starts. The list's distances and energies, per Ru, are from rougher runs with fewer k-points, on the structure relaxed from parallel spins. With the full k-points, and relaxed only where that promised a gain, the best other state lies 0.6 meV per Ru higher."]}}